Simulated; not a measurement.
{"fragment": "Cu(dmap)2", "formula": "CuC10H24N2O2", "covered_by": "H*, 30 in the cell, or 16.4 a nm²", "abbreviations": {"dmap": "1-dimethylamino-2-propoxide, C5H12NO"}, "face": "θ-CuAl₂(001)", "about": "Part of a network of reactions for the thermal atomic layer deposition of CuAl2 on itself. The slab was cut from the crystal at rev-vdW-DF2's lattice (a = 6.044, c = 4.870 Å), and is 7.1 Å thick, with its lowest 55% of atoms held and Al outermost. In rev-vdW-DF2 it had the lowest surface energy of 29 endings of 9 low-index faces that aren't polar, each in its smallest cell, at chemical potentials midway between those of the film's equilibria with its two neighbouring solids. In rev-vdW-DF2's tests of this slab with Cl, CO and an adatom, a finer k-mesh than the energies' moved an energy of adsorption by up to 0.07 eV (5.8%), a wider cell (where the site was the same) by 0.02 eV (1.8%), and more held layers by 0.10 eV (8.0%), where the percentages are of those energies' mean size. The film is taken to be this form of the crystal, though it may grow in another, or be amorphous.", "method": "Plane-wave PAW DFT in our DFT code. rev-vdW-DF2 made the structures and vibrations, from starts that learned potentials proposed, and r²SCAN+rVV10, optB88-vdW and RPBE are single points on those structures. optB88-vdW is close kin to rev-vdW-DF2, so their agreement shows little. RPBE has no dispersion, so it binds large fragments too weakly, to the slab and to each other. A star marks what is adsorbed. Energies are electronic, with no zero-point energy unless they say so. PET-MAD ran with D3 dispersion. The slab is Al80Cu30, with its lowest 60 atoms held, in a cell of 1.83 nm² by 27.5 Å, with a dipole correction. Its k-mesh is 2×2 shifted for structures and 3×3 for energies, which are extrapolated from a Gaussian smearing of 0.2 eV. Each energy had a search for lower electronic states. rev-vdW-DF2's also tested for a magnet, and the other methods have spin only where it found one. In a bond or a structure the slab's atoms are marked (s) and the layer's (l), and z is from the slab's highest atom under the layer alone. Atoms count as bonded within 1.22 times the sum of their covalent radii plus 0.1 Å, and hollows of different stacking aren't told apart. Wavenumbers are with the slab held still, so by the reduced mass the stretch of a bond to one of its atoms is too low, by up to about half where that atom is much the lighter. The layer is held still too, so the stretch of a heavy atom's bond to one of its light atoms can be several times too low. The layer's copies are spectators, and whatever the equation names is added to them. Every structure has that same count, which stay whole on the slab but are arranged anew, and its energy is taken against the layer alone, as its own search arranged it, which needn't be the lowest way. What is added can squeeze the spectators into the rest of a small cell, which can cost more than on a wide face at this coverage. Only a metal atom that is added, bare or in a complex, may bond to spectators, and not if one of its ligands is their like. Any other bond to one counts as another species, and so as another step. Whether such a layer would form, or last at a process's temperature, isn't tested here.", "the_layer_alone_in_rev-vdW-DF2": {"copies_by_their_bonds": {"H to 1 Al": 14, "H to 2 Al": 14, "H to 1 Al and 1 Cu": 2}, "copies_under_a_slab_atom": 4, "it_rebuilds_the_face": "It moves atoms of the slab by up to about 1.4 Å."}, "known_errors": ["Against 9 binding energies of H, O and small molecules on Ru, Rh and Ir, derived from measurements, the mean absolute error was 0.33 eV (29% of the mean size) in rev-vdW-DF2, 0.49 (43%) in r²SCAN+rVV10, 0.33 (29%) in optB88-vdW and 0.29 (25%) in RPBE. In rev-vdW-DF2, all of them were too strong. RPBE's error is mostly that of NH₃ and two alkanes, which it binds too weakly or not at all. In rev-vdW-DF2, 7 differences between them of over 0.2 eV (0.61 on average) were 25% off, and 100% had the right sign. So rev-vdW-DF2 missed our pass mark (0.2 eV and 25%, with differences under 50% off and 85% right in sign). Trends between faces are barely tested. No measured case had a halogen, a precursor or a large ligand, or was on Mo or a compound.", "In all 26 whole reactions that were checked against tabulated enthalpies (of metal halides, carbonyls and RuO₄), all four methods put the way from the gaseous precursor to the film too far uphill, by a mean 1.6 to 1.9 eV a molecule (47% to 57% of the mean size). Their spread doesn't show this error, and how it's shared among the steps is unknown.", "That check is of clean faces. Among spectators only two values were checked, water's binding among O on Ru and CO's barrier to burning among O on Rh (with 0.44 of a layer, against the measured 0.5), and the mean absolute error was 0.18 eV (20% of the mean size) in rev-vdW-DF2, 0.33 (37%) in r²SCAN+rVV10, 0.18 (21%) in optB88-vdW and 0.27 (30%) in RPBE. These are too few for a pass.", "A lower arrangement may exist. A fragment that is no step's reactant has seldom had such a start.", "Of 161 random states and tops on covered faces, a search twice as long from another seed found one lower by over 0.1 eV for 29 (18%), by 1.12 eV at most, and only a higher one for 25. It found one for 1 of the 2 that had none.", "In 14 random cases with no spin in the narrower cells, VASP's r²SCAN+rVV10 gave the saddles' heights over their two ends within 0.008 eV of this program's on average (1.0% of their mean size), and 0.04 eV at worst."], "search": "The learned potential PET-MAD relaxed 112 starts, and then 96 changes to the lowest. The starts brought the free molecule down onto the layer or into a hole in it, or took its poses from the clean face, so a lower form may lie behind a barrier. One more had DFT's state on the clean face, held while the spectators settled. Some were set aside, as it broke up (18 starts); one of the slab's atoms left its site (9 starts); two spectators came within bonding distance (4 starts). Another learned potential relaxed the lowest again. DFT relaxed 6 of the proposed structures. The given state is from one that was taken from the path of a step.", "reaction": "Cu(dmap)2(g) → Cu(dmap)2*", "its_energy_eV": {"covered": {"rev-vdW-DF2": -3.86, "r²SCAN+rVV10": -4.52, "optB88-vdW": -3.98, "signs": "agree"}, "clean": {"rev-vdW-DF2": -4.84, "r²SCAN+rVV10": -5.05, "optB88-vdW": -5.02, "RPBE": -2.65}}, "rise_from_the_clean_face_eV": {"r²SCAN+rVV10": 0.54, "signs": "agree"}, "entrance": "PET-MAD pressed the molecule through the layer onto the slab and lifted it off in several ways, and DFT relaxed only the highest point of the lowest one or two, with the height of its centre held and springs that keep its bonds from stretching far, which can raise it. A point whose layer then moved by over 0.8 Å is passed over, so the easiest way in may be lower. It lay 3.7 Å from the slab, and at -0.75 eV against the free molecule in rev-vdW-DF2. So no clear barrier over the gas was seen, but the potential may hide one further in.", "in_rev-vdW-DF2": {"bonded": "Cu to 4 Al and 1 Cu; O to 1 Al; N to 1 Al; O to 2 Al; Cu to a spectator's H", "bonded_on_the_clean_face": "Cu to 4 Al and 1 Cu; O to 1 Al; N to 1 Al; O to 2 Al", "bonds_to_the_slab_Å": {"Cu1–Cu(s)": [2.45], "Cu1–Al(s)": [2.53, 2.61, 2.78, 2.92], "O8–Al(s)": [1.79], "N12–Al(s)": [2.15], "O27–Al(s)": [1.88, 1.88]}, "own_bonds_Å": {"C2–C6": 1.52, "C6–O8": 1.43, "C6–C9": 1.55, "C9–N12": 1.5, "N12–C13": 1.49, "N12–C17": 1.49, "C21–C25": 1.52, "C25–O27": 1.46, "C25–C28": 1.53, "Cu1–N31": 2.09, "C28–N31": 1.49, "N31–C32": 1.48, "N31–C36": 1.49}, "bader_charge_e": "not given, as its basins were doubtful", "work_function_eV": {"the_layer_alone": 5.38, "with_it": 3.38}, "wavenumbers_cm-1": "62 82 91 96 100 103 119 122 125 144 163 184 189 200 219 228 230 238 244 249 273 274 277 281 305 325 336 337 352 420 426 450 455 457 480 507 541 581 638 768 820 831 859 897 899 903 933 964 969 995 1000 1025 1035 1059 1081 1084 1086 1096 1127 1138 1154 1166 1171 1210 1221 1273 1283 1293 1320 1322 1327 1351 1358 1364 1375 1387 1393 1407 1412 1422 1425 1428 1429 1434 1434 1437 1440 1443 1447 1450 1452 1459 1470 2848 2868 2889 2894 2899 2920 2922 2925 2935 2951 2961 2997 3000 3004 3007 3016 3017 3018 3028 3037 3040 3049 3057 3081", "to_the_nearest_spectators_Å": ["Cu1–H(l) 1.77", "H39–H(l) 2.01", "H7–H(l) 2.07"]}, "doubts": ["Some of these results are doubtful; see the notes after them."], "notes_on_the_results": {"doubts": ["Cu(dmap)2*, with the layer, moves an atom of the slab by about 1.55 Å, so it doesn't simply lie on the face as that was cut.", "Cu(dmap)2* is 0.75 eV higher in rev-vdW-DF2 in the lowest pose found with no bond past the usual limit.", "In rev-vdW-DF2 1 of 6 starts of Cu(dmap)2* didn't stay as they were. The lowest of those became Cu(dmap)* + dmap*, 0.32 eV above the given state, which may be short-lived.", "On PET-MAD 26 of 112 starts of Cu(dmap)2* broke up, so it may split where it reaches the slab, as most of those starts put it in a ready hole in the layer. Its state is only the lowest that stayed whole.", "Cu(dmap)2* on the clean face is 0.27 eV higher in rev-vdW-DF2 in the lowest pose found with no bond past the usual limit."]}, "run_times": ["a search for a fragment's layers with the learned potential PET-MAD (153 atoms): 3,264 s on 16 vCPUs (AMD EPYC).", "anneals by molecular dynamics, and relaxations with a learned potential, and not DFT (140 atoms): 100 s on one shared H100.", "relaxations with a learned potential, and not DFT, 2 runs (140 to 179 atoms): 1 to 2 s each on one shared H100.", "rev-vdW-DF2 relaxation of a slab in our DFT code, 11 runs (140 to 179 atoms): 81 to 1,255 s each on 16 vCPUs (AMD EPYC, Intel Xeon, Intel Xeon 6975P-C).", "rev-vdW-DF2 single point on a slab in our DFT code, with a search for lower electronic states, 6 runs (140 to 179 atoms): 36 to 537 s each on 16 vCPUs (AMD EPYC, AMD EPYC 9755, Intel Xeon).", "a search for a fragment's poses with the learned potential PET-MAD (149 atoms): 1,717 s on 16 vCPUs (AMD EPYC).", "a search for a fragment's poses among spectators with the learned potential PET-MAD (179 atoms): 3,561 s on 16 vCPUs (AMD EPYC).", "a search for spectators' places around a held fragment with the learned potential PET-MAD (179 atoms): 728 s on 16 vCPUs (Intel Xeon).", "r²SCAN+rVV10 single point on a slab in our DFT code, with a search for lower electronic states, 3 runs (140 to 179 atoms): 172 to 524 s each on 16 vCPUs (AMD EPYC, AMD EPYC 9755).", "optB88-vdW single point on a slab in our DFT code, with a search for lower electronic states, 3 runs (140 to 179 atoms): 75 to 176 s each on 16 vCPUs (AMD EPYC, AMD EPYC 9755).", "RPBE single point on a slab in our DFT code, with a search for lower electronic states, 3 runs (140 to 179 atoms): 55 to 158 s each on 16 vCPUs (AMD EPYC, AMD EPYC 9755).", "rev-vdW-DF2 force constants of an adsorbate by finite differences in our DFT code, 7 runs (179 atoms): 1,247 to 2,381 s each on 16 vCPUs (AMD EPYC 9755, Intel Xeon 6975P-C).", "rev-vdW-DF2 relaxation with a molecule's height held in our DFT code, with the learned potential PET-MAD choosing the steps, 2 runs (179 atoms): 396 to 644 s each on 16 vCPUs (AMD EPYC).", "rev-vdW-DF2 single point on a slab in our DFT code, with a search for lower electronic states (179 atoms): 271 s on 32 vCPUs (AMD EPYC).", "r²SCAN+rVV10 single point on a slab in our DFT code, with a search for lower electronic states (179 atoms): 379 s on 32 vCPUs (AMD EPYC).", "optB88-vdW single point on a slab in our DFT code, with a search for lower electronic states (179 atoms): 185 s on 32 vCPUs (AMD EPYC).", "RPBE single point on a slab in our DFT code, with a search for lower electronic states (179 atoms): 291 s on 32 vCPUs (Intel Xeon)."]}